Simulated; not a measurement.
{"formula": "BiAlO4", "space_group": "Cmmm", "property": "large polarons", "method": {"name": "r²SCAN, by Fröhlich's model and Feynman's solution of it, from the band masses, the Born charges and the vibrations at Γ", "program": "dft", "known_error": "In our tests on six simple semiconductors and halides, the electrons' coupling lay within 20% of the value that follows from measurements in five (listed by Devreese, arXiv:cond-mat/0004497) and was half of it in CuCl (whose measured phonon we took from memory), and holes, edges of d or f bands and compounds of Pb, Bi or Po weren't tested."}, "notes": ["Spin–orbit coupling is left out. Where an edge is made of the levels of Bi, other than s levels, it can change that carrier's mass severalfold, and the other values change with the mass.", "Masses are in electron masses, at the polar phonons' energy from each band edge, and α is the Fröhlich coupling. The model leaves out short-range forces, which can trap a carrier whatever its α."], "caution": "Some of these results are doubtful; see the notes after them.", "structure": {"cell": {"a": 6.465, "b": 6.555, "c": 3.16}, "sites": [["Bi", "2a", 0, 0, 0], ["Al", "2c", 0.5, 0, 0.5], ["O", "4g", 0.3194, 0, 0], ["O", "4j", 0, 0.2118, 0.5]], "relaxed_in": "r²SCAN", "starting_structure": "a calculated one from the Alexandria database"}, "values": {"electron_frohlich_coupling": 0.678, "electron_polaron_binding_meV": 49, "electron_polaron_mass_m_e": 0.2, "hole_frohlich_coupling": 1.95, "hole_polaron_binding_meV": 142, "hole_polaron_mass_m_e": 2.1, "mean_longitudinal_polar_phonon_meV": 71}, "ground_state": {"method": "r²SCAN", "program": "dft", "energy_above_hull_meV_per_atom": 104, "magnetic_order": "none"}, "notes_on_the_results": {"notes": ["ε∞ is 5.44 and ε₀ is 14.2, and 1/ε∞ − 1/ε₀, as a mean over directions, is 0.114. The longitudinal polar modes that screen most lie between 36 and 91 meV.", "Electrons, at Γ: the conductivity mass is 0.17, and α uses ⟨√m⟩² = 0.18. Summed over the polar modes, α is 0.68, and with a mean phonon of 71 meV the length √(ħ/2mω) is 17.4 Å. The polaron is bound by 48.6 meV, and its mass is 0.20.", "Holes, at Γ: the conductivity mass is 1.4, and α uses ⟨√m⟩² = 1.5. Summed over the polar modes, α is 1.95, and with a mean phonon of 71 meV the length √(ħ/2mω) is 6.0 Å. The polaron is bound by 142 meV, and its mass is 2.1.", "With so narrow a calculated gap, ε∞ and a light band's mass can be far off, and the polarons' values with them.", "The remaining notes are on the crystal's structure and ground state.", "In r²SCAN, a gap as narrow as this crystal's is often half the real one, or less."]}, "run_times": {"this_property": ["r²SCAN DFPT Γ-point phonons, permittivity and Born charges with their ground state (6 atoms, 512 k-points, further k-points of its own for the field's response): 73 s on 16 vCPUs (Intel Xeon).", "r²SCAN single point with band energies (6 atoms, 320 k-points, bands at 56 k-points): 10 s on 4 vCPUs (Intel Xeon).", "Together these used 20 vCPU-minutes."]}}